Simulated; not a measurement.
{"formula": "YFeRu", "space_group": "Imma", "property": "magnetocrystalline anisotropy and orbital moments", "method": {"name": "r²SCAN with spin–orbit coupling, in the projected form, by second variation, summed by tetrahedra, without the spins' canting", "program": "dft", "known_error": "On 20 ferromagnetic metals in our tests, given their measured structures and orders, it had the measured easy direction for 16 and the anisotropy constant within a factor of two for 10, but another order can reverse its sign. r²SCAN has no unique form for spins that can tilt. On 60 random magnets with small cells, in the DFT code but with smearing, older PAW data and coarser k-meshes, the spin–orbit part in its multicollinear form, which we trust less, differed from the projected form's by a median of 21%, and had the other sign for 6."}, "notes": ["The anisotropy field is 2K/M, the magnetic hardness is √(K/μ₀M²), and the bound on the energy product is for a coercivity as large as that field.", "The anisotropy is for 0 K, and includes the dipolar energy. We haven't tested the orbital moments against measurements.", "The remaining notes are on the crystal's structure and ground state.", "r²SCAN puts the magnetic metals Cr, Fe and Co too low in energy beside many of their compounds, so one that has been made can seem unstable, most of all where that element is among its competing phases.", "r²SCAN can give a metal moments that are too large, or that the real one lacks, and can choose the wrong order."], "structure": {"cell": {"a": 5.215, "b": 5.395, "c": 7.372}, "sites": [["Y", "4e", 0, 0.25, 0.6264], ["Fe", "4c", 0.25, 0.25, 0.25], ["Ru", "4a", 0, 0, 0]], "relaxed_in": "r²SCAN", "starting_structure": "a calculated one from the Open Quantum Materials Database"}, "values": {"anisotropy_constant_MJ_per_m3": 0.59, "anisotropy_energy_meV_per_magnetic_atom": 0.19, "easy_axis": "a", "hard_axis": "b", "direction_is_clear_of_the_k_point_error": true, "anisotropy_field_T": 2.4, "magnetic_hardness_parameter": 1.38, "bound_on_the_energy_product_kJ_per_m3": 78, "spin_magnetisation_T": 0.62, "orbital_moments_μB": {"spins along a": {"Y": -0.005, "Fe": 0.059, "Ru": 0.019}, "spins along c": {"Y": -0.004, "Fe": 0.057, "Ru": 0.03}}}, "ground_state": {"method": "r²SCAN", "program": "dft", "energy_above_hull_meV_per_atom": 3, "magnetic_order": "ferromagnetic"}, "notes_on_the_results": {"notes": ["Spin–orbit coupling is added to the collinear state by second variation. In r²SCAN the spin moments within atomic spheres are Y −0.31, Fe 2.86, Ru 0.69 μB. The magnetic atoms are taken to be those of Fe.", "The easiest direction is a. Spins along c cost 0.191 meV per magnetic atom more, and along b, the hardest, 0.563. The barrier between the first two is K = 0.59 MJ/m³, to within about 0.08 from the k-points and how they are summed.", "In meV per magnetic atom, the energy along c less that along a is made of +0.164 from spin–orbit coupling in second variation with smearing, −0.021 from removing the smearing and +0.048 from the dipolar fields between the atoms (without a sample's shape). Half the change in each element's spin–orbit energy is Y −0.055, Fe +0.030, Ru +0.185. That splits what two elements cause together equally between them, and would add up to the first part if second order were exact.", "Orbital moments are means over a site's atoms, projected on orthogonalised (Löwdin) atomic orbitals, in second variation, and positive where parallel to the atom's spin.", "The dipolar part is summed over the spin density of the run without spin–orbit coupling. It leaves out each atom's field on itself, taking an atom to be all the points that lie nearest to it. With touching spheres as the atoms, it would be +0.047 meV per magnetic atom, in place of +0.048.", "In its projected form, r²SCAN sees the spin density only along the direction that is being tested, so a tilt of the spins away from that direction has no exchange field. Symmetry lets the spins cant when they lie along some of these directions. The projected form leaves out the energy of that canting, which can exceed the whole anisotropy, and reverse its sign.", "The finest k-mesh has 2,744 points. The directions' energies are summed on it by tetrahedra, which have no smearing but converge more slowly with the k-mesh. The density, the spin and orbital moments and the elements' shares have a Gaussian smearing of 0.1 eV. The PAW data and the cutoff, of 561 eV, are the defaults of the DFT code."]}, "run_times": {"this_property": ["r²SCAN single point (6 atoms, 7×7×7 k-mesh, spin-polarised): 30 s on 4 vCPUs (Intel Xeon).", "NumPy and SciPy, dipolar sum over the spin density: 5 s on 4 vCPUs (Intel Xeon).", "r²SCAN single point with force-theorem magnetic anisotropy, continued from the converged state (6 atoms, 7×7×7 k-mesh, 14×14×14 k-mesh for the non-self-consistent bands, spin-polarised): 4.0 min on 4 vCPUs (Intel Xeon).", "Together these used 18 vCPU-minutes."]}}